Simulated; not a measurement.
{"molecule": "AlH", "what": "The cross section and rate for the ionisation of aluminium monohydride by electrons, with its polarisability, in the gas", "formula": "HAl", "about": "Each species is calculated as one molecule in vacuum, in its lowest form found. Molecules are chosen to fill series, and some have never been made.", "series": ["The ions of MH, in the gas", "The ions of AlX, in the gas", "The ions of AlHₙ, in the gas", "The ions of AlHMeₙ, in the gas", "The ions of AlHEtₙ, in the gas", "The ions of AlHFₙ, in the gas", "The ions of AlHClₙ, in the gas", "The ions of AlHBrₙ, in the gas", "The ions of AlHIₙ, in the gas", "The ions of AlH(NH2)ₙ, in the gas", "The ions of AlH(NMe2)ₙ, in the gas", "The ions of AlH(OH)ₙ, in the gas", "The ions of AlH(OMe)ₙ, in the gas"], "method": {"structure": "The lowest form found of the neutral, a singlet, from starts that the learned potential OrbMol-v2 proposed. It was relaxed in ωB97X-D3(BJ), in PySCF.", "cross_section": "The binary-encounter-Bethe (BEB) model of Kim and Rudd (Phys. Rev. A 50, 3954), a formula with no fitted constant, on the binding and kinetic energies of Hartree–Fock orbitals from PySCF 2.15.1. Those are in def2-TZVP. The level with the largest share (96%) of the orbital that ωB97X-D3(BJ)'s ion lacks is moved to ωB97M-V's vertical ionisation energy, as is any that lies above that, and the others keep Hartree–Fock's energies, which are often too deep. The rates depend strongly on those levels, so they're rougher than the peak. It's the total over all the ions that a collision gives, but leaves out excitation followed by autoionisation. Orbitals of like energies are listed together. Atoms beyond Ne have that basis uncontracted, and SBKJC core potentials, after Huo and Kim (Chem. Phys. Lett. 319, 576). Ionisation from those cores is left out.", "on_G₀W₀'s_levels": "The same sum, on ωB97X-D3(BJ)'s orbitals in that basis, with their binding energies from PySCF's G₀W₀ (density-fitted, by analytic continuation), and with no level moved. Each estimates a band of the photoelectron spectrum, without spin–orbit coupling, though beyond about 20 eV a real band often breaks up into satellites. Levels that DFT puts deeper than 40 eV only keep DFT's energies, and are marked so. A level's make-up is Löwdin's, in the free atoms' orbitals.", "dipole_and_polarisability": "ωB97M-V without its VV10 term, in PySCF, with all electrons in x2c-TZVPPall and diffuse functions. The polarisability is the electronic part alone, from the dipole in small static fields."}, "checks_against_measurements": ["On 13 measured peak cross sections of main-group molecules (etchants, CO2 and halides of Si, Ga, Ge and Sn), BEB on Hartree–Fock's levels is off by a mean of 1.54 Å² (20.6%), and it misses the limits that were set beforehand (20% in values, 50% in their differences, and 85% of those with the right sign). Its mean signed error is -9.8%, and its largest is 3.71 Å². Its differences between related molecules are 38% off, and 10 of the 11 that are clearly not zero have the right sign. On those 13, BEB on G₀W₀'s levels is off by 22.7%, and misses the limits too. On 7 more (alcohols, oxides of nitrogen and C2H2), which are too few to judge, the two are off by 12.5% and 20.6%, or 16.1% and 19.5% with a rough value for SiMe4.", "The rates, and the cross sections away from the peak, aren't checked.", "On 240 measured photoelectron bands up to 20 eV, of 50 small closed-shell molecules with no metal (matched in order), G₀W₀ is off by a mean of 0.24 eV (1.6%) and at most 1.0 eV, which passes the limit of 3% that was set beforehand. On 58 measured first bands of closed shells, many with heavy atoms, G₀W₀ is off by a mean of 0.15 eV (1.3%) and at most 0.5 eV, which passes the limit of 3% that was set beforehand. Radicals' aren't checked.", "On 16 measured polarisabilities (of hydrides, halides, three metallocenes and OsO4), ωB97M-V is off by a mean of 0.31 Å³ (3.6%), which passes the limit of 6% that was set beforehand, as do its trends. It had no case like this one, so this counts as unchecked."], "vertical_ionisation_energy_eV": {"ωB97M-V": 8.2, "PBE0-D3(BJ)": 8.13, "r²SCAN-D4": 8.02, "B2GP-PLYP-D3(BJ)": 8.12, "CCSD(T)": 8.3}, "Hartree–Fock_orbitals_[binding_eV,kinetic_eV,electrons]": [[7.8, 8.4, 2, "moved to the ionisation energy"], [13.5, 8.5, 2]], "BEB_cross_section_Å²": {"10 eV": 0.732, "12 eV": 1.46, "15 eV": 2.42, "20 eV": 3.67, "30 eV": 4.72, "50 eV": 4.9, "70 eV": 4.54, "100 eV": 3.96, "200 eV": 2.69, "500 eV": 1.41, "1000 eV": 0.815}, "its_peak": {"eV": 42, "Å²": 4.96}, "BEB_rate_coefficient_for_Maxwellian_electrons_m³_per_s": {"kT = 2 eV": {"value": 7.2e-16, "with_the_methods'_highest_and_lowest_ionisation_energies": [6.7e-16, 8.2e-16]}, "kT = 3 eV": {"value": 3.8e-15, "with_the_methods'_highest_and_lowest_ionisation_energies": [3.6e-15, 4.1e-15]}, "kT = 5 eV": {"value": 1.6e-14, "with_the_methods'_highest_and_lowest_ionisation_energies": [1.6e-14, 1.7e-14]}, "kT = 10 eV": {"value": 5.5e-14, "with_the_methods'_highest_and_lowest_ionisation_energies": [5.4e-14, 5.8e-14]}}, "on_G₀W₀'s_levels": {"G₀W₀_levels_[binding_eV,kinetic_eV,electrons,make-up]": [[8.3, 9.2, 2, "39% Al 3p, 38% Al 3s"], [13.1, 8.0, 2, "52% Al 3s, 42% H 1s"]], "BEB_cross_section_Å²": {"10 eV": 0.653, "12 eV": 1.35, "15 eV": 2.35, "20 eV": 3.61, "30 eV": 4.68, "50 eV": 4.89, "70 eV": 4.54, "100 eV": 3.96, "200 eV": 2.7, "500 eV": 1.41, "1000 eV": 0.817}, "its_peak": {"eV": 42, "Å²": 4.94}, "BEB_rate_coefficient_for_Maxwellian_electrons_m³_per_s": {"kT = 2 eV": 6.6e-16, "kT = 3 eV": 3.5e-15, "kT = 5 eV": 1.5e-14, "kT = 10 eV": 5.4e-14}, "agreement": "Its first level, at 8.30 eV, is 1% above ωB97M-V's vertical ionisation energy. Its peak is within 1% of that on Hartree–Fock's levels, and its rate at kT = 3 eV is 6% below theirs."}, "in_ωB97M-V": {"dipole_moment_D": 0.39, "mean_polarisability_Å³": 6.85}, "atoms_in_ωB97X-D3(BJ)_Å": "Al 0.000 0.000 0.000; H -1.266 0.521 0.933", "run_times": ["ωB97X-D3(BJ) relaxations of a neutral species, with its vibrations, and its single points in four functionals and with spin–orbit coupling, and its ions at that structure, its Hartree–Fock orbitals and its dipole in small fields, in PySCF (2 atoms): 28 s on 4 vCPUs (AMD EPYC).", "ωB97X-D3(BJ) single points of a neutral and its cation, with the neutral's Hartree–Fock orbitals and G0W0 levels, in PySCF (2 atoms): 11 s on 4 vCPUs (Intel Xeon)."]}